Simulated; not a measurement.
{"formula": "Ba3MgNb2O9", "space_group": "P-3m1", "property": "the electronic and static permittivities, Born charges and optical vibrations at Γ", "method": {"name": "the dielectric response, starting from the crystal as relaxed in PBEsol", "program": "our DFT code", "run_in": "PBEsol", "as_run": ["Our DFT code calculated the response to a field and the vibrations at Γ by perturbation theory in PBEsol, for the relaxed crystal. The k-mesh may be coarse for the vibrations. It wasn't refined further, since a small error in their forces would change the static permittivity by under 4%."], "by_quantity": ["birefringence: PBEsol, of the electrons alone, at long wavelengths; in size", "refractive index: PBEsol, of the electrons alone, at long wavelengths"], "in_general": "Perturbation theory gives the electronic permittivity and, except in most magnets, the Born charges. Where it can't take the ground state's functional, another stands in. Harmonic vibrations give the ions' part. Against measurements, r²SCAN's electronic permittivity was typically 5% off (HSE06's 2%), at worst 31% high or 66% low, and the top frequency 3%. Across 120 crystals, r²SCAN's static permittivity was typically 4% off below 20, and 21% above. Our DFT code gives the electrons' response and force constants. A repeat uses VASP. Our own scripts take slopes where runs give only forces or Berry phases, impose symmetry and sum rules, find the modes, and apply Gonze and Lee's formulas."}, "caution": "Some of these results are doubtful; see the notes after them.", "structure": {"cell": {"a": 5.751, "c": 7.059}, "sites": [["Ba", "1a", 0, 0, 0], ["Ba", "2d", "1/3", "2/3", 0.3333], ["Mg", "1b", 0, 0, 0.5], ["Nb", "2d", "1/3", "2/3", 0.8215], ["O", "3e", 0.5, 0, 0], ["O", "6i", 0.1712, 0.8288, 0.6743]], "relaxed_in": "PBEsol", "starting_structure": "a measured one from the Crystallography Open Database"}, "values": {"electronic_permittivity": 4.93, "static_permittivity": 41.0, "refractive_index": 2.22, "birefringence": 0.038, "lowest_optical_vibration_at_Γ_in_cm⁻¹": 95, "highest_vibration_at_Γ_without_the_longitudinal_shift_in_cm⁻¹": 785, "highest_vibration_at_Γ_with_the_longitudinal_shift_in_cm⁻¹": 787}, "notes_on_the_results": {"notes": ["Our DFT code calculated the response to a field and the vibrations at Γ by perturbation theory in PBEsol, for the relaxed crystal. The k-mesh may be coarse for the vibrations. It wasn't refined further, since a small error in their forces would change the static permittivity by under 4%.", "Electronic permittivity ε∞, with the ions held: 4.98 in the plane of a and b and 4.82 along c, with a mean of 4.93. Well below the gap and above the vibrations, the mean gives a refractive index of 2.220, and the birefringence is 0.038, with the lower index for a field along c.", "Born charges in e, as means over directions: Ba1 +2.76 (principal values +2.03, +3.12 and +3.12), Ba2 +2.83 (principal values +2.66, +2.66 and +3.17), Mg +2.86, Nb +6.60, O1 −2.99 (principal values −5.26, −1.89 and −1.83), O2 −2.58 (principal values −3.66, −2.05 and −2.04).", "Static permittivity, with the ions free and the cell held: 46.7 in the plane of a and b and 29.6 along c, with a mean of 41.0. Of the 36.1 that the ions add to the mean, 13.3 comes from the vibration at 129 cm⁻¹ (kinetic energy 44% O, 43% Ba and 12% Nb), 10.9 from that at 199 cm⁻¹ (55% O and 40% Nb) and 3.44 from that at 132 cm⁻¹ (45% Ba, 32% O and 21% Nb). The lowest vibration that adds 0.1 or more is at 95 cm⁻¹ (95% Ba), and adds 0.93. The polar vibrations' mean frequency, weighted by what each adds and taken over inverse squares, is 156 cm⁻¹.", "Optical vibrations at Γ, without the longitudinal shift, run from 95 to 785 cm⁻¹, and number 42. The lowest one's kinetic energy is 95% Ba, and the highest one's 99% O. With the field that a long polar wave brings, the highest frequency in any direction is 787 cm⁻¹."]}, "run_times": {"this_calculation": ["Our DFT code, PBEsol DFPT Γ-point phonons, permittivity and Born charges with their ground state (15 atoms, 4×4×4 k-mesh, 4×4×4 k-mesh for the density and further k-points of its own for the field's response): 34 s on 16 vCPUs (Intel Xeon)."]}}